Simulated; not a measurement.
{"formula": "Sr3PtP4", "space_group": "Immm", "property": "relaxed structure and formation energy", "method": {"name": "r²SCAN", "program": "dft", "known_error": "On compounds other than oxides and halides in our tests, it missed measured formation enthalpies by 0.06 eV per atom and volumes by 1.6% on average. Its competing phases and elements may have used any of our builds. Put on one zero, their energies agreed within 0.13 meV per atom in nine of ten, but about one magnetic run in fifty ended in another state."}, "notes": ["A learned potential took the relaxation's first steps, and DFT finished it. No distortion of lower symmetry was looked for, except any that an order of spins or orbitals brings, so the crystal may be unstable against one.", "The values with spin–orbit coupling rest on a further run, with no atom moved. All the others leave it out.", "The hull is built from a list of measured and predicted phases of these elements, in the same method. Most of those were relaxed by a learned potential and then loosely by DFT, which in a few left the potential's cell as it was.", "In our tests the cohesive energies of 22 transition metals missed by 0.4 eV per atom on average, and a compound carries its elements' errors in proportion.", "The states at the Fermi level are averaged over about 0.1 eV.", "A label such as Sr1 counts that element's sites, in the structure's order.", "The formation energy is relative to fcc Sr (ferromagnetic in r²SCAN, unlike the real metal; the moments lower that metal by about 8 meV per Sr atom), fcc Pt and black P (measured enthalpies usually start from red P or else from white P, which lies higher).", "Our list of phases has no other structure of this formula, so none was compared."], "values": {"formation_energy_eV_per_atom": -1.119, "energy_above_hull_meV_per_atom": 48, "cohesive_energy_eV_per_atom": 4.19, "band_gap_eV": 0.0, "states_at_fermi_level_per_eV_per_atom": 0.18, "unenhanced_sommerfeld_coefficient_mJ_per_K2_per_mol_of_atoms": 0.41, "density_g_per_cm3": 4.95, "volume_Å3_per_atom": 24.38, "magnetic_order": "none", "formation_energy_with_spin_orbit_eV_per_atom": -1.113, "band_gap_with_spin_orbit_eV": 0.0, "states_at_fermi_level_with_spin_orbit_per_eV_per_atom": 0.16, "dimensions_of_bonding": 3, "is_polar": false, "nearest_neighbours_Å": {"P–P": 2.25, "Pt–P": 2.41, "Sr–P": 3.05}, "neighbours": {"Sr1": "8 P at 3.16 Å", "Sr2": "6 P (4 at 3.05 and 2 at 3.13 Å)", "Pt": "4 P at 2.41 Å [PtP₄ square, angles 84 to 96°]", "P": "1 P at 2.25 Å, 1 Pt at 2.41 Å (P–P–Pt 132°) and 5 Sr (2 at 3.05, 1 at 3.13 and 2 at 3.16 Å)"}, "shortest_distances_of_other_pairs_Å": {"Sr–Pt": 3.61, "Sr–Sr": 3.97}, "lowest_mixture_of_other_formulas": [{"formula": "SrP", "space_group": "P-62m", "share_of_atoms": 0.625, "formation_energy_eV_per_atom": -1.251, "structure_is_from": "the Materials Project"}, {"formula": "PtP2", "space_group": "Pa-3", "share_of_atoms": 0.188, "formation_energy_eV_per_atom": -0.794, "structure_is_from": "the Materials Project"}, {"formula": "SrPtP", "space_group": "P2_13", "share_of_atoms": 0.188, "formation_energy_eV_per_atom": -1.261, "structure_is_by_analogy": true}], "energy_above_that_mixture_meV_per_atom": 48}, "structure": {"cell": {"a": 4.704, "b": 5.466, "c": 15.168}, "sites": [["Sr", "2a", 0, 0, 0], ["Sr", "4j", 0.5, 0, 0.3105], ["Pt", "2c", 0.5, 0.5, 0], ["P", "8l", 0, 0.2945, 0.3819]], "relaxed_in": "r²SCAN", "before_relaxation": {"source": "a calculated one from the Alexandria database", "space_group": "Immm", "cell": {"a": 4.705, "b": 5.491, "c": 15.225}, "sites": [["Sr", "2a", 0, 0, 0], ["Sr", "4j", 0.5, 0, 0.3109], ["Pt", "2c", 0.5, 0.5, 0], ["P", "8l", 0, 0.2942, 0.3815]]}}, "notes_on_the_results": {"notes": ["Through its 8 P, Sr1 shares faces with 2 Sr, edges with 8 Sr and 4 Pt, and corners with 8 Sr. Through its 6 P, Sr2 shares edges with 10 Sr and 2 Pt, and corners with 4 Sr (Sr–P–Sr 164°) and 2 Pt. Through its 4 P, Pt shares edges with 8 Sr, and corners with 4 Sr.", "The relaxed crystal is itself among the listed phases, one from Alexandria.", "No lower state came from starting with parallel or opposed spins.", "It has no gap, as the valence and conduction bands overlap, by at least 0.42 eV.", "With spin–orbit coupling it has no gap, as the valence and conduction bands overlap by at least 0.37 eV. Without it there is none, as they overlap by at least 0.42 eV. The two overlaps come from different k-points, so a change in them needn't all be the coupling's."]}, "run_times": {"relaxation_and_ground_state": ["The learned potential PET-MAD, first guess at the structure, which DFT may not use (8 atoms): 16 s on 4 vCPUs (AMD EPYC).", "r²SCAN single point, 8 runs (8 atoms): from 8 s (64 k-points, spin-polarised) to 17 s (480 k-points) on 4 vCPUs (AMD EPYC), summing to 97 s.", "r²SCAN single point, 4 runs (16 atoms, spin-polarised, light settings): from 8 s (100 k-points) to 12 s (120 k-points) on 16 vCPUs (AMD EPYC), summing to 42 s.", "r²SCAN relaxation (8 atoms, 240 k-points, 5 steps): 8 s on 16 vCPUs (AMD EPYC).", "r²SCAN single point with band energies, 2 runs (8 atoms, 240 k-points): 8 s (bands at 220 k-points) and 11 s (bands at 605 k-points) on 16 vCPUs (AMD EPYC).", "r²SCAN single point with band energies, 2 runs (8 atoms, 240 k-points): 13 s (bands at 40 k-points) and 16 s (bands at 10 k-points) on 4 vCPUs (AMD EPYC).", "r²SCAN single point with density of states (8 atoms, 128 k-points, 1,024-point k-mesh for the density of states): 9 s on 16 vCPUs (AMD EPYC).", "r²SCAN+SOC single point with density of states (8 atoms, 128 k-points, 1,024-point k-mesh for the density of states): 27 s on 16 vCPUs (AMD EPYC).", "r²SCAN+SOC single point with band energies (8 atoms, 128 k-points, bands at 13 k-points): 9 s on 16 vCPUs (AMD EPYC).", "Together these used 40 vCPU-minutes."]}}